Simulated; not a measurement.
{"formula": "SrMgAg2Au4", "space_group": "R-3m", "property": "orbital make-up of the electronic states", "method": {"name": "r²SCAN, with Löwdin's projections of the states", "program": "our DFT code", "known_error": "In our tests on 61 crystals, our DFT code and VASP agreed within 0.05 eV on a centre and 1 point on a share nine times in ten, but another choice of orbitals often changes a share by 10 to 60% of itself, and typically moves a centre by 0.1 eV, or by 0.3 for an early metal's d and 0.7 for a metal's p."}, "notes": ["Our DFT code projects the states on free atoms' orbitals, made orthogonal by Löwdin's method, and our own script averages over energy, so counts and shares are approximate.", "A shell's centre is the mean energy of the middle 80% of its filled states, over all its element's atoms, and its marks are the means around their 10% and 90% points. Its count includes its share of the bonds, so a formally empty shell has one too.", "Energies are from the Fermi level, and states are counted down to −12 eV. A shell may have gaps between its marks, so its centre is a mean and needn't be a level. Weight in a distant band can pull a mark far out, and the centre too.", "Densities of states are of both spins, and are converged to about 5%, except beside narrow peaks and in dips. Those at the Fermi level are averaged over about 0.1 eV, so beside a steep edge they take in its tail.", "The empty d shell of Sr is projected on for the shares, and not for the counts.", "The d shell of Sr is wide enough to take in part of the neighbours' states, so its weight at the Fermi level can be too high.", "These states are calculated without spin–orbit coupling, which would split Au 5d."], "caution": "Some of these results are doubtful; see the notes after them.", "values": {"filled_shells": {"Ag 4d": {"electrons_per_atom": 9.9, "centre_eV": -4.66, "lower_mark_eV": -6.0, "upper_mark_eV": -3.2}, "Au 5d": {"electrons_per_atom": 9.8, "centre_eV": -4.47, "lower_mark_eV": -5.9, "upper_mark_eV": -3.2}}, "states_at_the_fermi_level_per_eV_per_atom": 0.34, "mean_states_per_eV_per_atom_in_ranges_from_the_fermi_level": {"−1.5 to 0 eV": 0.27, "−0.3 to 0 eV": 0.3, "0 to 0.3 eV": 0.36, "0 to 1.5 eV": 0.34}, "shares_at_the_fermi_level_percent": {"Sr 4d": 20, "Au 5d": 7, "Ag 4d": 3, "the rest": 69}, "states_at_the_fermi_level_per_eV_per_atom_of_its_element": {"Sr 4d": 0.55, "Ag 4d": 0.046, "Au 5d": 0.049}}, "structure": {"cell": {"a": 4.668, "c": 26.431}, "sites": [["Sr", "3a", 0, 0, 0], ["Mg", "3b", 0, 0, 0.5], ["Ag", "6c", 0, 0, 0.2399], ["Au", "6c", 0, 0, 0.1283], ["Au", "6c", 0, 0, 0.3994]], "relaxed_in": "r²SCAN", "starting_structure": "a calculated one from the Alexandria database"}, "ground_state": {"method": "r²SCAN", "program": "our DFT code", "energy_above_hull_meV_per_atom": 97, "magnetic_order": "none"}, "notes_on_the_results": {"notes": ["Within 1.5 eV of the Fermi level the density of states, per eV and atom and averaged over about 0.1 eV, is highest (0.37) at +1.05 eV. Within 1.5 eV of the Fermi level it is lowest (0.22) at −1.20 eV.", "The rest of the states lies in shells that aren't named, such as most elements' outer s, or in no orbital, as between the atoms. At the Fermi level it is so large that the named shells are a poor description. Most metals' empty p shells aren't projected on, so their neighbours' counts and shares take in part of that weight."]}, "run_times": {"this_property": ["Our DFT code, r²SCAN single point with density of states, 2 runs (8 atoms, 9×9×9 k-mesh, 17×17×17 k-mesh for the density of states): 34 to 50 s each on 16 vCPUs.", "Of these, the runs added for the analysis of the shells (methods run: r²SCAN) used 9.1 vCPU-minutes.", "Of these, the runs added for the analysis of the Fermi level (methods run: r²SCAN) used 13 vCPU-minutes.", "A calculation may also rest on runs that weren't added for it."]}}